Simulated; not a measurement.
{"formula": "Cd7P10", "space_group": "Fdd2", "property": "relaxed structure and formation energy", "method": {"name": "r²SCAN", "program": "dft", "known_error": "On compounds other than oxides and halides in our tests, it missed measured formation enthalpies by 0.06 eV per atom and volumes by 1.6% on average. Its competing phases and elements may have used any of our builds. Put on one zero, their energies agreed within 0.13 meV per atom in nine of ten, but about one magnetic run in fifty ended in another state."}, "notes": ["A learned potential took the relaxation's first steps, and DFT finished it. No distortion of lower symmetry was looked for, except any that an order of spins or orbitals brings, so the crystal may be unstable against one.", "The hull is built from a list of measured and predicted phases of these elements, in the same method. Most of those were relaxed by a learned potential and then loosely by DFT, which in a few left the potential's cell as it was.", "A label such as Cd1 counts that element's sites, in the structure's order.", "The formation energy is relative to hcp Cd and black P (measured enthalpies usually start from red P or else from white P, which lies higher).", "Our list of phases has no other structure of this formula, so none was compared.", "The gap in r²SCAN is typically 20 to 30% too narrow, by our tests."], "structure": {"cell": {"a": 23.102, "b": 27.709, "c": 4.645}, "sites": [["Cd", "8a", 0, 0, 0], ["Cd", "16b", 0.0029, 0.201, 0.4763], ["Cd", "16b", 0.117, 0.2879, 0.6587], ["Cd", "16b", 0.1192, 0.4184, 0.2796], ["P", "16b", 0.0338, 0.1339, 0.8369], ["P", "16b", 0.0367, 0.0642, 0.6321], ["P", "16b", 0.0417, 0.4365, 0.8641], ["P", "16b", 0.0445, 0.3701, 0.6096], ["P", "16b", 0.0822, 0.2484, 0.1998]], "relaxed_in": "r²SCAN", "before_relaxation": {"source": "a measured one from the Crystallography Open Database", "space_group": "Fdd2", "cell": {"a": 23, "b": 27.5, "c": 4.62}, "sites": [["Cd", "8a", 0, 0, 0], ["Cd", "16b", 0.0035, 0.2015, 0.4746], ["Cd", "16b", 0.1172, 0.2876, 0.652], ["Cd", "16b", 0.1192, 0.4178, 0.274], ["P", "16b", 0.0337, 0.1339, 0.824], ["P", "16b", 0.0359, 0.0643, 0.615], ["P", "16b", 0.0416, 0.436, 0.861], ["P", "16b", 0.0434, 0.3684, 0.609], ["P", "16b", 0.0823, 0.2483, 0.197]]}}, "values": {"formation_energy_eV_per_atom": -0.167, "energy_above_hull_meV_per_atom": 21, "cohesive_energy_eV_per_atom": 2.6, "band_gap_eV": 1.39, "gap_is_direct": false, "least_direct_gap_eV": 1.45, "density_g_per_cm3": 4.9, "volume_Å3_per_atom": 21.86, "magnetic_order": "none", "dimensions_of_bonding": 3, "is_polar": true, "nearest_neighbours_Å": {"P–P": 2.15, "Cd–P": 2.53}, "neighbours": {"Cd1 and Cd4": "4 P at 2.59 to 2.68 Å [CdP₄, with angles of 93 to 140°; more P from 3.29 Å]", "Cd2": "4 P (2 at 2.60, 1 at 2.63 and 1 at 2.83 Å) and 1 Cd at 3.15 Å [CdP₄ tetrahedron, angles 90 to 119°]", "Cd3": "4 P at 2.53 to 2.86 Å and 1 Cd at 3.15 Å [CdP₄, with angles of 90 to 138°]", "P1, P2 and P3": "2 P at 2.15 to 2.21 Å (103 to 109° apart) and 2 Cd at 2.56 to 2.68 Å", "P4": "2 P at 2.19 and 2.21 Å (109° apart) and 3 Cd (1 at 2.67, 1 at 2.83 and 1 at 2.84 Å)", "P5": "5 Cd at 2.53 to 2.86 Å"}, "lowest_mixture_of_other_formulas": [{"formula": "CdP2", "space_group": "P4_12_12", "share_of_atoms": 0.706, "formation_energy_eV_per_atom": -0.203, "structure_is_from": "the Materials Project"}, {"formula": "Cd3P2", "space_group": "P4_2/nmc", "share_of_atoms": 0.294, "formation_energy_eV_per_atom": -0.15, "structure_is_from": "the Materials Project"}], "energy_above_that_mixture_meV_per_atom": 21}, "measured": ["Measured at an unlisted temperature: a = 23.000 Å, b = 27.500 Å and c = 4.620 Å (Zhurnal Strukturnoi Khimii 20, 146, 1979; COD 1531018). The relaxed volume is 1.8% larger. In the measured cell, the relaxed fractional coordinates put every atom within 0.06 Å of its measured place.", "Measured: volume 21.49 Å³/atom (diffraction)."], "notes_on_the_results": {"notes": ["Through its 4 P, Cd1 shares corners with 4 Cd (Cd–P–Cd 111 to 147°). Through their 4 P, Cd2 and Cd3 each share an edge with 1 Cd, and corners with 9 Cd (Cd–P–Cd 86 to 161°). Through its 4 P, Cd4 shares corners with 8 Cd (Cd–P–Cd 86 to 161°).", "The relaxed crystal is itself among the listed phases, one from the Materials Project, and the Materials Project or the COD lists a sample in its space group.", "No moments survive from a start with parallel spins.", "The band gap is indirect, from Γ to a point near k = (0.67, 0, 0). At their nearest, the two edges' k-points lie 0.18 Å⁻¹ apart. The least direct gap lies at Γ. Here k is in the reciprocal axes of the conventional cell."]}, "run_times": {"relaxation_and_ground_state": ["The learned potential PET-MAD, first guess at the structure, which DFT may not use (34 atoms): 17 s on 4 vCPUs (AMD EPYC).", "r²SCAN single point (34 atoms, 12 k-points, spin-polarised): 89 s on 4 vCPUs (Intel Xeon Platinum 8259CL).", "r²SCAN single point (34 atoms, 81 k-points): 34 s on 16 vCPUs (Intel Xeon).", "r²SCAN relaxation (34 atoms, 12 k-points, 6 steps): 61 s on 4 vCPUs (Intel Xeon).", "r²SCAN single point with band energies, 2 runs (34 atoms, 12 k-points): 60 s (bands at 18 k-points) and 2.8 min (bands at 45 k-points) on 4 vCPUs.", "Together these used 35 vCPU-minutes."]}}